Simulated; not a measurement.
{"formula": "ZnInGaO4", "space_group": "R3m", "property": "point defect", "of": {"defect": "Pb on In's site"}, "method": {"name": "HSE06 supercell at one k-point, with the atoms relaxed from where r²SCAN left them after a search in PBEsol, and corrected for its size, with r²SCAN's changes of energy in a larger supercell of 175 atoms", "program": "VASP 6.6.1, with our DFT code for the band gap and the permittivities, and pydefect 0.10.1 for the correction", "known_error": "This sort of defect wasn't checked systematically, but donors' levels deeper than 0.1 eV were 0.3 eV from measured ones on average, and anion vacancies' 0.5 eV; those tests had no larger supercell and no relaxation in the hybrid. This method failed a later check on impurities of many sorts, though it would have passed without the cases in Ge. It missed 11 of 52 measured levels, and we allowed at most a fifth. With each missed one put at a band edge, it was off by 17% of the gap on average, and a guess of mid-gap by 24%. That leaves out 54 more, which it hadn't settled or hadn't been run for. Of the 33 in hosts other than Ge it missed 2, and was off by 9%, against that guess's 24%."}, "notes": ["Charges from +1 to −1 were calculated, in a supercell of 63 atoms whose images lie 9.9 Å apart. There, at one mean-value k-point, away from Γ, VASP relaxed 13 defect structures with PBEsol, and then, with r²SCAN, the best at each charge that the defect held. A relaxation stops, often at its first step in the second functional, once it is predicted to gain under 4 meV more in the first or 8 meV in the second, and that gain is counted. One that runs out of steps may have up to 50 meV left. The size correction (after Kumagai and Oba) uses a static permittivity of 9.4 to 13.0 by axis.", "Spin–orbit coupling is left out, and could move a level in the 6p shell of Pb by half an eV or more, though hardly one in its 6s shell.", "Only the nearest neighbours are listed, so longer bonds may be left out.", "The remaining notes are on the crystal's structure and ground state.", "The gap of an oxide of Zn, Cd, In or tetravalent Sn in r²SCAN is often half the real one."], "caution": "Some of these results are doubtful; see the notes after them.", "structure": {"cell": {"a": 3.311, "c": 25.764}, "sites": [["Zn", "3a", 0, 0, 0], ["In", "3a", 0, 0, 0.2157], ["Ga", "3a", 0, 0, 0.4316], ["O", "3a", 0, 0, 0.0977], ["O", "3a", 0, 0, 0.3553], ["O", "3a", 0, 0, 0.5074], ["O", "3a", 0, 0, 0.9235]], "relaxed_in": "r²SCAN", "starting_structure": "a calculated one from the Materials Project"}, "values": {"host_band_gap_eV": 3.03, "stable_charges": null, "transition_levels": [{"charges": "+1/-1", "above_valence_band_eV": null, "below_conduction_band_eV": null}]}, "ground_state": {"method": "r²SCAN", "program": "our DFT code", "energy_above_hull_meV_per_atom": 22, "magnetic_order": "none"}, "notes_on_the_results": {"notes": ["VASP then relaxed the perfect cell and four of the defect's structures in HSE06, on the same lattice. The perfect cell's atoms moved by up to 0.02 Å, which gained 0.02 eV, and the defect's structures were given the same moves beforehand. The valence-band top is the perfect cell's highest level, moved by r²SCAN's step from its k-point to the true top. The gap of 3.03 eV is HSE06's by our DFT code on r²SCAN's structure, plus the 0.02 eV by which relaxing widened it at the cell's k-point.", "With r²SCAN, VASP also relaxed the states that are stable or nearly so in a larger supercell, of 175 atoms whose images lie 12.8 Å apart, and corrected them likewise. That changed their energies by 0.00 eV at +1, −0.02 eV at 0 and −0.11 eV at −1. HSE06 wasn't run in that cell, and its energies at those charges are given the same changes.", "As the Fermi level rises through the gap, the defect's charge seems to go from +1 to −1. (+1/−1) isn't settled: at a charge of 0, the study in r²SCAN, with self-interaction taken out, traps its electron, and the hybrid binds it less than that study does, and by under 0.6 eV if at all, starting from a structure from that study. Whatever that state's energy, the charges +1 and −1 cross 2.67 eV above the valence-band top and 0.36 eV below the conduction-band bottom, so the donor level is at least that deep. The charge of −1 may not be stable at all, since the state at a charge of 0 may lie lower.", "Counting from the valence-band top, the study from r²SCAN's energies, in HSE06's gap of 3.01 eV on r²SCAN's structure, has (+1/0) at 2.26 eV; (0/−1) unsettled at 2.98 eV. That study's energy at a charge of 0 isn't plain r²SCAN's, whose self-interaction tends to spread a carrier. The trapped electron's energy is taken from its orbital, as calculated in the same structure without that carrier. Not all of that study's levels are settled.", "At a charge of +1, it has 6 O at 2.17 Å, where In had 6 O at 2.18 Å. At a charge of −1, it has 6 O at 2.40 to 2.46 Å, where In had 6 O at 2.18 Å, and lies 0.3 Å off the site.", "The defect's own relaxation in HSE06 gained 0.01 eV at +1 and 0.02 eV at −1. With self-interaction taken out, the study in r²SCAN traps an electron 0.75 eV from the conduction-band bottom, at a charge of 0. Methods can differ by half an eV or more on such a carrier, even on one structure.", "These further numbers aren't settled. A state at a charge of 0 isn't counted, since a carrier is bound less than in r²SCAN with its self-interaction taken out. If it is counted, then by HSE06's own states, at +1, 0 and −1, the metastable (+1/0) lies 0.28 eV below the conduction-band bottom.", "HSE06 often makes so wide a gap too narrow, by a few tenths of an eV or, in the widest, by over 2 eV, so levels may lie further from one edge or both than is given, and one just inside the true gap may be missed.", "This defect has settled charges or levels only in DD-RSH-CAM, so no other functional confirms them.", "Across a series of dopants on In's site in this crystal, r²SCAN, HSE06 and DD-RSH-CAM only partly agree on the trend of the levels that all three give as values. Among 10 dopants, 23 pairs of those levels have the same charges and lie at least 5% of the gap apart in some functional, and all three put 18 of these pairs in the same order. That leaves out any level that one of them doesn't settle, on which they may agree less. On whether a dopant can turn positive, negative, both or neither anywhere in the gap, they agree for 10 of the 11 whose stable charges all three give."]}, "run_times": {"this_property": ["Our DFT code, r²SCAN single point (7 atoms, 121 k-points): 4 s on 4 vCPUs (AMD EPYC).", "Our DFT code, HSE06 single point with band energies (7 atoms, 121 k-points, bands at 3 k-points): 31 s on 16 vCPUs (AMD EPYC).", "Our DFT code, r²SCAN single point with band energies (7 atoms, 432 k-points, bands at 4 k-points): 5 s on 4 vCPUs (AMD EPYC).", "Our DFT code, r²SCAN DFPT Γ-point phonons, permittivity and Born charges with their ground state (7 atoms, 256 k-points, further k-points of its own for the field's response): 15 s on 16 vCPUs (AMD EPYC).", "pydefect, finite-size charge corrections, 22 runs: 2 to 7 s each on 4 vCPUs (AMD EPYC), summing to 64 s.", "Its runs, timed or not, include those on the perfect crystal, and the semilocal search for the defect's structures."]}}